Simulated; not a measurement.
{"property": "hyperfine couplings of a paramagnetic defect, as ESR and ENDOR would see them", "host": "wurtzite AlN", "formula": "AlN", "defect": "B on a site of Al next to B on a site of Al", "symbol": "B_Al–B_Al", "charge": 1, "spin_S": "1/2", "method": "Every coupling is calculated by DFT, and not measured, in the plane-wave PAW program VASP 6.6.1 (a patched build), with the tensors as in Szász, Hornos, Marsman and Gali (Phys. Rev. B 88, 075202). Each is under its method's name: the screened hybrid HSE06; DD-PBE0, an unscreened hybrid with a share of 1/ε∞ = 0.236 of exact exchange (with ε∞ from r²SCAN in our DFT code); the meta-GGA r²SCAN; or the GGA PBEsol. With less exact exchange a trapped carrier tends to spread further. The cell has 160 sites, on r²SCAN's lattice from our DFT code, with the Γ point alone, a cutoff of 400 eV and the PAW files Al_GW, B and N. The starting structure and the spin came from an earlier search over sites, shapes and spins, in r²SCAN and HSE06 in our DFT code. HSE06 relaxed it at that spin, aiming at forces under 0.05 eV/Å. Each method was then made self-consistent at that one structure and spin, from HSE06's orbitals. To show the one k-point's error, which is probably smaller in the hybrids, PBEsol was also run on a 2×2×2 Monkhorst–Pack mesh. The contact term includes VASP's perturbative term for the core's polarisation at B and N, which VASP finds with a GGA's potential in every method. It leaves out the frozen core's polarisation at Al. The calculation is scalar-relativistic, with no spin–orbit coupling, and so has no g shift and no orbital term. It has no vibrations either. Nuclear spins, moments and abundances are from EasySpin's table, after Stone (IAEA INDC(NDS)-0658 and 0650).", "lab_check": "For nuclei other than transition-metal guests' own, the method passed its check against 73 measured couplings of 45 centres: HSE06's median error in a coupling's size was 7%, with 65 within 30%. DD-PBE0's was 7%, r²SCAN's 10% and PBEsol's 19%. HSE06's median error in 16 measured quadrupole couplings' sizes was 8%, and 58 of 71 centres had the point group of their source's model. Signs weren't checked, and many of the measured values were read from abstracts or from others' tables. Another 8 measured centres have no finished calculation.", "known_error": "In tests in HSE06 on a few centres, the largest coupling of the atom with the most spin changed by up to 7% in a cell twice as large (5 centres, in SiC, AlN, Si₃N₄ and HfO₂), by up to 3% with a higher cutoff and finer grids (9 centres), and by under 1% when relaxed further (10). In the first two of those tests, weaker couplings changed by up to 11% and 6%. All of those were at the Γ point. For five more centres in smaller cells of InGaZnO₄, In₂O₃ and ZnO, three of them at a mean-value point, the higher cutoff and finer grids changed none by over 4%. In narrower gaps the spin reaches further, and the errors are larger: for Se⁺ in Si, in PBEsol, 512 sites on a mesh changed the nearest Si's coupling by about 20%, and a weaker one by over a factor of two. Each PAW file was tested on a few small radicals or free ions, against all-electron X2C in PySCF in the same functional, with the coupling's operator by our own code. Each isotope below has VASP's error in a for the worst test with s-like spin, and for the worst with pure p or d spin, whose a comes from polarisation alone, where there was such a test. Those errors are percentages of the all-electron HSE06 value, and a positive one lies on the side away from zero. With p or d spin, much of r²SCAN's and PBEsol's difference from HSE06 in a is this error in the core's treatment, so b and the atoms' spins compare the functionals more fairly. The field gradients weren't tested in that way. Quadrupole couplings of B, Zn, Ga, Ge and In may be somewhat off. Searching 61 defects again, with three times the random moves, found a lower state at 7 of their 183 stable charges (4%).", "definitions": "Couplings are for H = S·A·I, with the state's whole spin S, and include the sign of the isotope's magnetic moment. The isotropic part a is the contact term. The axial part b is half of the dipolar principal value of largest size, so an axial tensor has a + 2b along its axis and a − b across it. At g = 2, 28.0 MHz splits a line by 1 mT. Vzz is the electric field gradient's principal value of largest size, and η is |Vxx − Vyy|/|Vzz|. In the methods other than HSE06, b and Vzz are from the principal values whose axes lie nearest to HSE06's. An atom's spin is the net spin, in electrons, of all the space that is nearer to it than to any other atom, so a vacancy's is shared among its neighbours. The parts by angular momentum are those within its PAW sphere, which misses much of a diffuse orbital and can take in some of a neighbour's. Places are in Å from the defect's middle. They and the axes are in the Cartesian frame of the primitive cell below. A small v is a vacancy.", "notes": ["The quadrupole coupling of Al may be somewhat too small, through its PAW file."], "structure_in_HSE06": {"in_words": "One B lies 0.53 Å from a 4-fold site of Al, with 3 N at 1.52 Å. One B lies on a 4-fold site of Al, with 4 N at 1.60 to 1.66 Å. Those two atoms are 3.64 Å apart.", "atoms_as_element_x_y_z_spin": ["B 1.01 1.51 0.08 0.00", "B -1.01 -1.51 -0.08 -0.01", "N 1.97 0.54 -0.59 0.01", "N 0.66 1.30 1.54 0.02", "N 0.65 2.83 -0.59 0.01", "N -1.23 -0.06 -0.70 0.81", "N -0.97 -1.44 1.57 0.00", "N 0.37 -2.23 -0.62 0.00", "N -2.38 -2.27 -0.63 0.08"]}, "spin_on_all_atoms_by_element": {"HSE06": {"Al": 0.01, "B": -0.01, "N": 0.99}, "DD-PBE0": {"Al": 0.01, "B": -0.01, "N": 0.99}, "r²SCAN": {"Al": 0.01, "B": -0.01, "N": 1.0}, "PBEsol": {"Al": 0.03, "B": 0.0, "N": 0.97}, "PBEsol on the mesh": {"Al": 0.03, "B": 0.0, "N": 0.97}}, "isotopes": {"¹¹B": {"I": "3/2", "γ/2π_MHz/T": 13.663, "Q_barn": 0.04059, "natural_abundance_percent": 80.1, "tests_on_radicals": {"with s-like spin": {"all_electron_a_in_HSE06_MHz": 375, "VASP's_error_percent": {"HSE06": 1, "r²SCAN": 2, "PBEsol": 4}}, "with pure p spin": {"all_electron_a_in_HSE06_MHz": -22.0, "VASP's_error_percent": {"HSE06": 99, "r²SCAN": -81, "PBEsol": 5}}, "VASP's_error_in_b_in_HSE06_percent": 2}}, "¹⁴N": {"I": "1", "γ/2π_MHz/T": 3.078, "Q_barn": 0.02044, "natural_abundance_percent": 99.632, "tests_on_radicals": {"with s-like spin": {"all_electron_a_in_HSE06_MHz": 127, "VASP's_error_percent": {"HSE06": 2, "r²SCAN": 13, "PBEsol": 5}}, "with pure p spin": {"all_electron_a_in_HSE06_MHz": 26.2, "VASP's_error_percent": {"HSE06": 6, "r²SCAN": 67, "PBEsol": 22}}, "VASP's_error_in_b_in_HSE06_percent": 3}}, "²⁷Al": {"I": "5/2", "γ/2π_MHz/T": 11.103, "Q_barn": 0.1466, "natural_abundance_percent": 100.0, "tests_on_radicals": {"with s-like spin": {"all_electron_a_in_HSE06_MHz": 640, "VASP's_error_percent": {"HSE06": -1, "r²SCAN": -5, "PBEsol": 0}}, "with pure p spin": {"all_electron_a_in_HSE06_MHz": -118, "VASP's_error_percent": {"HSE06": 4, "r²SCAN": 11, "PBEsol": -4}}, "VASP's_error_in_b_in_HSE06_percent": 0}}}, "about_the_shells": "No symmetry was imposed on the runs. The approximate point group has those of the crystal's operations that keep the nearby atoms within 0.07 Å (0.2 Å in a flexible network, if its bonds match), and the main spins and their couplings within 15%, in HSE06 or on a mesh if one was run. Spins and tensors are averaged over it, since the supercell and its k-point often have less symmetry than the defect. Where they split like nuclei by more than that, the group found is too low. A shell is the nuclei of one element that lie about as far from the defect's middle and whose principal values match within about 5% of the largest, by symmetry or by chance. Its values are their mean, and its place, neighbours and axis are those of one of them. Only the defect's own atoms, those with the most spin and the most strongly coupled are given, and none that lies nearly as close to the defect's image in the next cell. The values are for one frozen structure, whose spin can be gathered on fewer atoms than ESR finds. A real centre that hops or tunnels between like distortions shows their average, and one on another of the host's sites may differ.", "approximate_point_group": "C1", "shells": [{"nucleus": "¹¹B", "count": 1, "role": "the defect's own", "place_Å": "-1.01 -1.51 -0.08", "from_the_nearest_atom_with_the_most_spin_Å": 1.6, "neighbours": "4 N at 1.60 to 1.66 Å", "spin_on_each_atom": {"HSE06": -0.012, "DD-PBE0": -0.012, "r²SCAN": -0.016, "PBEsol": -0.006, "PBEsol on the mesh": -0.006}, "spin_in_its_sphere_in_HSE06": {"s": -0.005, "p": -0.015}, "isotropic_a_MHz": {"HSE06": -22.9, "DD-PBE0": -22.7, "r²SCAN": -26.4, "PBEsol": -17.7, "PBEsol on the mesh": -17.7}, "core's_part_of_a_in_HSE06_MHz": 2.12, "axial_b_MHz": {"HSE06": 2.62, "DD-PBE0": 2.61, "r²SCAN": 2.38, "PBEsol": 2.11, "PBEsol on the mesh": 2.13}, "principal_values_in_HSE06_MHz": [-26.2, -24.9, -17.7], "axis_of_b_in_HSE06": "-0.17 0.90 -0.40", "quadrupole_coupling_eQVzz/h_MHz": {"HSE06": -0.25, "DD-PBE0": -0.25, "r²SCAN": -0.28, "PBEsol": -0.3, "PBEsol on the mesh": -0.29}, "η_in_HSE06": 0.89}, {"nucleus": "¹¹B", "count": 1, "role": "the defect's own", "place_Å": "1.01 1.51 0.08", "from_the_nearest_atom_with_the_most_spin_Å": 2.84, "neighbours": "3 N at 1.52 Å", "spin_on_each_atom": {"HSE06": 0.004, "DD-PBE0": 0.004, "r²SCAN": 0.002, "PBEsol": 0.005, "PBEsol on the mesh": 0.006}, "spin_in_its_sphere_in_HSE06": {"p": -0.003}, "isotropic_a_MHz": {"HSE06": 0.14, "DD-PBE0": 0.19, "r²SCAN": 0.3, "PBEsol": 1.39, "PBEsol on the mesh": 0.95}, "core's_part_of_a_in_HSE06_MHz": 0.57, "axial_b_MHz": {"HSE06": 0.78, "DD-PBE0": 0.77, "r²SCAN": 0.67, "PBEsol": 0.7, "PBEsol on the mesh": 0.74}, "principal_values_in_HSE06_MHz": [1.69, -0.68, -0.58], "axis_of_b_in_HSE06": "0.79 0.57 0.25", "quadrupole_coupling_eQVzz/h_MHz": {"HSE06": 3.75, "DD-PBE0": 3.75, "r²SCAN": 3.72, "PBEsol": 3.45, "PBEsol on the mesh": 3.46}, "η_in_HSE06": 0.01}, {"nucleus": "¹⁴N", "count": 1, "role": "the one with the most spin in HSE06", "place_Å": "-1.23 -0.06 -0.70", "neighbours": "1 B at 1.60 Å and 2 Al at 1.94 to 1.96 Å", "spin_on_each_atom": {"HSE06": 0.808, "DD-PBE0": 0.806, "r²SCAN": 0.789, "PBEsol": 0.704, "PBEsol on the mesh": 0.707}, "spin_in_its_sphere_in_HSE06": {"s": 0.02, "p": 0.518}, "isotropic_a_MHz": {"HSE06": 28.0, "DD-PBE0": 27.4, "r²SCAN": 51.7, "PBEsol": 20.3, "PBEsol on the mesh": 20.0}, "core's_part_of_a_in_HSE06_MHz": -37.7, "axial_b_MHz": {"HSE06": 37.7, "DD-PBE0": 37.7, "r²SCAN": 37.4, "PBEsol": 32.7, "PBEsol on the mesh": 32.8}, "principal_values_in_HSE06_MHz": [103, -9.85, -9.55], "axis_of_b_in_HSE06": "0.83 0.45 0.34", "quadrupole_coupling_eQVzz/h_MHz": {"HSE06": 4.93, "DD-PBE0": 4.92, "r²SCAN": 4.78, "PBEsol": 4.26, "PBEsol on the mesh": 4.31}, "η_in_HSE06": 0.44}, {"nucleus": "²⁷Al", "count": 1, "place_Å": "-2.57 1.20 -0.10", "from_the_nearest_atom_with_the_most_spin_Å": 1.94, "neighbours": "4 N at 1.87 to 1.94 Å", "spin_on_each_atom": {"HSE06": 0.0, "DD-PBE0": 0.0, "r²SCAN": -0.002, "PBEsol": 0.002, "PBEsol on the mesh": 0.002}, "spin_in_its_sphere_in_HSE06": {"s": -0.003, "p": -0.005, "d": 0.004}, "isotropic_a_MHz": {"HSE06": -27.2, "DD-PBE0": -27.1, "r²SCAN": -28.1, "PBEsol": -23.3, "PBEsol on the mesh": -22.9}, "axial_b_MHz": {"HSE06": 0.84, "DD-PBE0": 0.84, "r²SCAN": 0.62, "PBEsol": 0.69, "PBEsol on the mesh": 0.7}, "principal_values_in_HSE06_MHz": [-28.3, -27.8, -25.6], "axis_of_b_in_HSE06": "-0.40 0.83 0.38", "quadrupole_coupling_eQVzz/h_MHz": {"HSE06": 5.52, "DD-PBE0": 5.52, "r²SCAN": 5.18, "PBEsol": 5.06, "PBEsol on the mesh": 5.09}, "η_in_HSE06": 0.53}, {"nucleus": "²⁷Al", "count": 1, "place_Å": "-1.00 0.29 -2.62", "from_the_nearest_atom_with_the_most_spin_Å": 1.96, "neighbours": "4 N at 1.85 to 1.96 Å", "spin_on_each_atom": {"HSE06": 0.002, "DD-PBE0": 0.002, "r²SCAN": -0.001, "PBEsol": 0.003, "PBEsol on the mesh": 0.003}, "spin_in_its_sphere_in_HSE06": {"s": -0.003, "p": -0.005, "d": 0.003}, "isotropic_a_MHz": {"HSE06": -23.9, "DD-PBE0": -23.8, "r²SCAN": -24.9, "PBEsol": -20.3, "PBEsol on the mesh": -20.3}, "axial_b_MHz": {"HSE06": 1.01, "DD-PBE0": 1.01, "r²SCAN": 0.88, "PBEsol": 0.88, "PBEsol on the mesh": 0.91}, "principal_values_in_HSE06_MHz": [-25.3, -24.5, -21.9], "axis_of_b_in_HSE06": "-0.55 -0.38 0.75", "quadrupole_coupling_eQVzz/h_MHz": {"HSE06": 6.88, "DD-PBE0": 6.88, "r²SCAN": 6.5, "PBEsol": 6.27, "PBEsol on the mesh": 6.29}, "η_in_HSE06": 0.48}, {"nucleus": "¹⁴N", "count": 1, "place_Å": "-2.38 -2.27 -0.63", "from_the_nearest_atom_with_the_most_spin_Å": 2.49, "neighbours": "1 B at 1.66 Å and 3 Al at 1.93 to 1.95 Å", "spin_on_each_atom": {"HSE06": 0.084, "DD-PBE0": 0.085, "r²SCAN": 0.092, "PBEsol": 0.107, "PBEsol on the mesh": 0.108}, "spin_in_its_sphere_in_HSE06": {"s": 0.006, "p": 0.06}, "isotropic_a_MHz": {"HSE06": 15.7, "DD-PBE0": 15.6, "r²SCAN": 17.6, "PBEsol": 13.4, "PBEsol on the mesh": 13.7}, "core's_part_of_a_in_HSE06_MHz": -4.29, "axial_b_MHz": {"HSE06": 4.59, "DD-PBE0": 4.61, "r²SCAN": 5.03, "PBEsol": 5.61, "PBEsol on the mesh": 5.61}, "principal_values_in_HSE06_MHz": [24.9, 11.2, 11.1], "axis_of_b_in_HSE06": "0.40 0.91 -0.07", "quadrupole_coupling_eQVzz/h_MHz": {"HSE06": 1.54, "DD-PBE0": 1.54, "r²SCAN": 1.58, "PBEsol": 1.55, "PBEsol on the mesh": 1.55}, "η_in_HSE06": 0.22}, {"nucleus": "²⁷Al", "count": 1, "place_Å": "-2.49 -4.12 -0.10", "from_the_nearest_atom_with_the_most_spin_Å": 4.29, "neighbours": "4 N at 1.88 to 1.93 Å", "spin_on_each_atom": {"HSE06": 0.011, "DD-PBE0": 0.011, "r²SCAN": 0.012, "PBEsol": 0.014, "PBEsol on the mesh": 0.015}, "spin_in_its_sphere_in_HSE06": {"s": 0.002, "p": 0.006, "d": 0.002}, "isotropic_a_MHz": {"HSE06": 15.7, "DD-PBE0": 16.1, "r²SCAN": 17.7, "PBEsol": 17.0, "PBEsol on the mesh": 18.1}, "axial_b_MHz": {"HSE06": 2.75, "DD-PBE0": 2.78, "r²SCAN": 3.01, "PBEsol": 3.55, "PBEsol on the mesh": 3.59}, "principal_values_in_HSE06_MHz": [21.2, 13.0, 13.0], "axis_of_b_in_HSE06": "-0.02 0.94 -0.35", "quadrupole_coupling_eQVzz/h_MHz": {"HSE06": 2.21, "DD-PBE0": 2.22, "r²SCAN": 2.2, "PBEsol": 2.41, "PBEsol on the mesh": 2.44}, "η_in_HSE06": 0.68}, {"nucleus": "¹⁴N", "count": 1, "place_Å": "-4.12 0.35 -0.71", "from_the_nearest_atom_with_the_most_spin_Å": 2.92, "neighbours": "4 Al at 1.87 to 1.90 Å", "spin_on_each_atom": {"HSE06": 0.025, "DD-PBE0": 0.025, "r²SCAN": 0.028, "PBEsol": 0.035, "PBEsol on the mesh": 0.031}, "spin_in_its_sphere_in_HSE06": {"s": 0.001, "p": 0.019}, "isotropic_a_MHz": {"HSE06": 1.98, "DD-PBE0": 1.95, "r²SCAN": 2.59, "PBEsol": 1.25, "PBEsol on the mesh": 1.4}, "core's_part_of_a_in_HSE06_MHz": -1.39, "axial_b_MHz": {"HSE06": 1.57, "DD-PBE0": 1.58, "r²SCAN": 1.75, "PBEsol": 1.96, "PBEsol on the mesh": 1.76}, "principal_values_in_HSE06_MHz": [5.13, 0.41, 0.41], "axis_of_b_in_HSE06": "1.00 -0.06 -0.03", "quadrupole_coupling_eQVzz/h_MHz": {"HSE06": 0.08, "DD-PBE0": 0.09, "r²SCAN": 0.1, "PBEsol": 0.12, "PBEsol on the mesh": 0.11}}], "agreement_between_methods": {"about": "Each is against HSE06. The overlap is 1 − Σ|s − s′|/Σ(|s| + |s′|) over all atoms, and is 1 where their spins are the same. The counts and the mean are over the shells above that have a principal value of 5 MHz or more in HSE06, and the mean is of the changes' sizes, in the principal value whose axis lies nearest to that of HSE06's largest. DD-PBE0 has nearly HSE06's share of exact exchange in this host, so their agreement is little test.", "DD-PBE0": {"overlap_of_the_atoms'_spins": 1.0, "shells_with_the_same_sign_of_a": "7 of 7", "same_strongest_shell": true, "mean_change_in_the_largest_principal_value_percent": 1}, "r²SCAN": {"overlap_of_the_atoms'_spins": 0.97, "shells_with_the_same_sign_of_a": "7 of 7", "same_strongest_shell": true, "mean_change_in_the_largest_principal_value_percent": 12}, "PBEsol": {"overlap_of_the_atoms'_spins": 0.9, "shells_with_the_same_sign_of_a": "7 of 7", "same_strongest_shell": true, "mean_change_in_the_largest_principal_value_percent": 12}}, "host_crystal": {"space_group": "P6_3mc", "primitive_cell_Å": ["3.1071 0.0000 0.0000", "-1.5536 2.6908 0.0000", "0.0000 0.0000 4.9789"], "supercell_matrix": [[-4, 0, 0], [1, -2, 2], [2, 5, 0]], "nearest_image_Å": 12.4}, "run_times": ["a rough start in PBEsol or PBEsol+U, an HSE06 relaxation, and the couplings in HSE06 and then in the three other methods, and in PBEsol on a mesh, in VASP (160 atoms): 3,725 s on 16 vCPUs (Intel Xeon)."]}